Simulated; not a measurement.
{"property": "migration barrier, by several methods", "host": "ZrO2", "host_structure": "monoclinic", "defect": "interstitial Co", "charge": 2, "unpaired_electrons": 1, "definition": "The highest point of the lowest path that was found on which the guest can travel without end in at least one direction, counted from the defect's lowest form (a form is a relaxed local minimum), at a fixed charge and spin. As for diffusion in equilibrium, the path needn't pass through that form, though a guest that starts there has to get out of it first. The guest may take a host atom's site while that atom stays beside it (within 3.3 Å for the lowest form, unless the path has a lower one, and about 4.7 Å on the way, or 0.3 Å more in the larger cell). It leaves out the energy to form the defect, and any trapping at others. That path is r²SCAN's, for travel along [1 0 1]. A rough first look in r²SCAN tried the charges +3, +2, +1 and 0. This one was taken as the lowest of those over part of the gap. It needn't be the stable one at a given Fermi level.", "in_every_method": "The structures are r²SCAN's, in fixed supercells on the host's r²SCAN lattice, and the other methods' values are at those. A method shares the doubts of those that it builds on. There is no zero-point, thermal or spin–orbit term, and the two functionals have no added dispersion term. The number of unpaired electrons is held. A charged cell has a uniform background, and no correction, which would nearly cancel in a barrier.", "check_against_measurements": "The only measured barriers of interstitials in oxides were of H, Li and He in TiO₂, SnO₂ and In₂O₃. The methods agreed far better with each other than with those. The search can miss a lower form or path, which no later method would mend, and a measured barrier can include trapping or be along a harder direction.", "methods": [{"method": "r²SCAN", "program": "dft", "how": "Plane-wave PAW DFT, on the host's r²SCAN lattice, with the supercell fixed and all atoms free. Forms were relaxed from many starts and joined by climbing-image elastic bands, in r²SCAN at 420 eV, in 96 sites with one mean-value k-point. The search then went on from its low forms and hops in 240 sites with the Γ point. In all it took 233 relaxations and 142 bands in r²SCAN. r²SCAN's barrier is from single points on the deciding structures, at 520 eV with one mean-value k-point. Those runs were made earlier, and aren't among the times below.", "known_error": "It missed 5 measured barriers in oxides by 0.42 eV on average (at worst 1.16 too low).", "doubts": ["Some of these results are doubtful; see the notes after them."], "barrier_eV": 3.29, "notes_on_the_results": {"doubts": ["If the spin changes on the way, to 3 unpaired electrons, the barrier in r²SCAN could be as low as 2.90 eV. The crossing between the spins wasn't calculated.", "If the spin changes on the way, to 3 unpaired electrons, the barrier in HSE06 could be as low as 2.59 eV. The crossing between the spins wasn't calculated. That was in the earlier runs, in which HSE06 also relaxed the structures."]}}, {"method": "HSE06", "program": "dft", "how": "r²SCAN's value, plus the change from r²SCAN to HSE06 in self-consistent single points, in 96 sites at 520 eV with one mean-value k-point.", "known_error": "It missed 5 measured barriers in oxides by 0.44 eV on average (at worst 1.17 too low).", "barrier_eV": 3.16}, {"method": "RPA+ on r²SCAN's orbitals", "program": "dft", "how": "r²SCAN's value, plus the change from r²SCAN to exact exchange with random-phase correlation and a local short-range correction, evaluated once on r²SCAN's orbitals. That is for the whole cell of 96 sites at 500 eV, without the cores' correlation, at the one k-point (½, ½, 0).", "known_error": "It missed 5 measured barriers in oxides by 0.47 eV on average (at worst 1.16 too low). Another k-point moved its change by up to 0.24 eV in a test with a small gap, and by 0.03 or less in four others.", "barrier_eV": 3.52, "each_run_with_its_scf": ["44.0 minutes on 32 vCPUs, with 33 GiB", "40.3 minutes on 32 vCPUs, with 33 GiB"]}, {"method": "RPA+ on HSE06's orbitals", "program": "dft", "how": "HSE06's value, plus the change from HSE06 to exact exchange with random-phase correlation and a local short-range correction, evaluated once on HSE06's orbitals. That is for the whole cell of 96 sites at 500 eV, without the cores' correlation, at the one k-point (½, ½, 0).", "known_error": "It missed 5 measured barriers in oxides by 0.47 eV on average (at worst 1.16 too low). Other k-points moved its change by up to 0.05 eV in five hops in Si and Ge.", "barrier_eV": 3.5, "each_run_with_its_scf": ["53.1 minutes on 60 vCPUs, with 47 GiB", "68.2 minutes on 60 vCPUs, with 48 GiB"]}, {"method": "CCSD(T) embedded in RPA+", "program": "dft", "how": "The value in RPA+ on HSE06's orbitals, plus the change when coupled cluster with singles, doubles and perturbative triples replaces it for a region around the defect, in the same cell and at the same k-point. It keeps about 8 to 11 virtual natural orbitals for each occupied one, with an MP2 correction for more. The rest of the crystal stays in RPA+.", "known_error": "It missed 5 measured barriers in oxides by 0.46 eV on average (at worst 1.13 too low). A larger region or more virtual orbitals moved it by up to 0.03 eV in five simple closed-shell hops.", "why_null": "It wasn't run, since a region of whole shells, with all the nearest neighbours of the atoms that change, would have over about 33 occupied orbitals, the limit that was set for these machines' memory.", "barrier_eV": null}], "structures": {"about": "r²SCAN's places in the smaller cell, in Å, of the atoms near the change, at the minimum and then at the saddle, where like atoms are paired by nearness. The saddle needn't lie beside the minimum, so the arrows needn't show a single hop, and an atom's periodic image may be nearer to the guest than the place that is shown.", "unit_cell_ang": [[5.154, 0.0, 0.0], [0.0, 5.226, 0.0], [-0.872, 0.0, 5.259]], "supercell_ang": [[-1.744, 0.0, 10.518], [9.436, 0.0, 5.259], [-0.872, 10.451, 5.259]], "atoms": ["Co 0.00 0.00 0.00 → 2.33 -0.13 -1.95", "Zr 1.91 -0.22 -1.68 → 0.66 0.04 -0.13", "O 3.35 -1.40 -2.60 → 3.48 -1.43 -2.65", "O -0.47 1.63 0.80 → -0.44 1.60 0.75", "O 0.47 -1.63 -0.80 → 0.42 -1.82 -0.80", "O -0.01 0.81 -1.71 → -0.17 0.84 -1.75", "O 0.01 -0.81 1.71 → 0.06 -0.84 1.68", "O 2.81 1.33 -2.79 → 2.92 1.41 -2.91", "O 2.33 1.25 -0.14 → 2.29 1.28 -0.29", "O 0.97 -0.88 -3.47 → 1.07 -0.80 -3.47", "O 2.85 -1.28 0.05 → 2.65 -1.19 0.09", "Zr -1.91 0.22 1.68 → -1.88 0.22 1.65", "O -2.33 -1.25 0.14 → -2.31 -1.24 0.13", "Zr 4.41 0.22 -3.80 → 4.45 0.21 -3.85", "O 5.04 0.81 -1.79 → 5.10 0.84 -1.83", "Zr -1.29 2.45 -1.09 → -1.33 2.46 -1.12", "Zr 1.29 -2.45 1.09 → 1.25 -2.59 1.14", "O 1.90 1.34 2.49 → 1.90 1.31 2.36", "Zr 3.93 2.41 -1.11 → 3.95 2.40 -1.18", "O -2.85 1.28 -0.05 → -2.84 1.29 -0.06", "Zr 2.14 -2.42 -4.21 → 2.13 -2.38 -4.18", "Zr 1.28 2.86 1.10 → 1.27 2.94 1.10", "Zr 3.93 -2.87 -1.11 → 3.90 -2.83 -1.11"]}, "run_times": ["r²SCAN single point, in the DFT code, 2 runs (97 atoms): 32 to 38 s each on 16 vCPUs (AMD EPYC).", "HSE06 single point, in the DFT code, 2 runs (97 atoms): 216 to 248 s each on 16 vCPUs (AMD EPYC).", "RPA+ single point on r²SCAN's orbitals, in the DFT code, 2 runs (97 atoms): 2,420 to 2,641 s each on 32 vCPUs (AMD EPYC).", "RPA+ single point on HSE06's orbitals, in the DFT code, 2 runs (97 atoms): 3,188 to 4,093 s each on 60 vCPUs (Intel Xeon)."]}